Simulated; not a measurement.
{"formula": "In10SnS14", "space_group": "Pm", "property": "spin–orbit splittings at the band edges", "method": {"name": "r²SCAN with spin–orbit coupling", "program": "dft", "known_error": "In our tests on 11 semiconductors with no atom heavier than tellurium, r²SCAN's split-off energies were typically 5% under the measured ones (in Carrier and Wei, arXiv:cond-mat/0403409), while its gaps are usually too narrow, and its spin splittings have had only one test against measurement (Sakano et al., arXiv:1205.3005)."}, "notes": ["The bands, and so the gap, were made self-consistent with spin–orbit coupling, with no atom moved.", "Coordinates of k are in the reciprocal axes of the conventional cell.", "The remaining notes are on the crystal's structure and ground state.", "The gap in r²SCAN is typically 20 to 30% too narrow, by our tests."], "caution": "The crystal's structure or ground state is in some doubt; see the notes after the results.", "structure": {"cell": {"a": 9.095, "b": 3.908, "c": 17.085, "beta": 101}, "sites": [["In", "1a", 0, 0, 0], ["In", "1a", -0.016, 0, 0.4886], ["In", "1a", 0.2064, 0, 0.9001], ["In", "1a", 0.3792, 0, 0.1496], ["In", "1a", 0.6779, 0, 0.6202], ["In", "1b", 0.0388, 0.5, 0.6953], ["In", "1b", 0.0978, 0.5, 0.238], ["In", "1b", 0.3504, 0.5, 0.5504], ["In", "1b", 0.6566, 0.5, 0.0471], ["In", "1b", 0.8253, 0.5, 0.2904], ["Sn", "1a", 0.6437, 0, 0.8233], ["S", "1a", 0.1682, 0, 0.6263], ["S", "1a", 0.2742, 0, 0.277], ["S", "1a", 0.4556, 0, 0.0052], ["S", "1a", 0.4779, 0, 0.4972], ["S", "1a", 0.7612, 0, 0.3713], ["S", "1a", 0.8379, 0, 0.1011], ["S", "1a", 0.8843, 0, 0.7513], ["S", "1b", 0.1238, 0.5, 0.4402], ["S", "1b", 0.1702, 0.5, 0.0963], ["S", "1b", 0.2582, 0.5, 0.8172], ["S", "1b", 0.5413, 0.5, 0.6838], ["S", "1b", 0.5716, 0.5, 0.1855], ["S", "1b", 0.7851, 0.5, 0.9212], ["S", "1b", 0.8375, 0.5, 0.5658]], "relaxed_in": "r²SCAN", "starting_structure": "a calculated one from the Materials Project"}, "values": {"r²SCAN_gap_without_the_coupling_eV": 1.27, "r²SCAN_gap_with_the_coupling_eV": 1.26, "valence_top_at": "zone-boundary point k = (0.5, 0, −0.5)", "conduction_bottom_at": "zone-boundary point k = (0, 0, 0.5)", "valence_spin_splitting_meV": 0, "valence_spin_splitting_coefficient_α_eV_Å": 0.06, "conduction_spin_splitting_meV": 0, "conduction_spin_splitting_coefficient_α_eV_Å": "under 0.05"}, "ground_state": {"method": "r²SCAN", "program": "dft", "energy_above_hull_meV_per_atom": 25, "magnetic_order": "none"}, "notes_on_the_results": {"notes": ["Without the coupling, neither edge is a threefold level that lies clear of the other bands, so no split-off energy is given.", "Spins at the valence edge: the band's two branches lie within 1 meV of each other. Near the zone-boundary point k = (0.5, 0, −0.5) they part by 2αk, with a linear coefficient α of 0.06 eV Å roughly along [2 0 1], under 0.05 along [0 1 0], and next to nothing at right angles to both. The spins turn the opposite way to k as k goes round the point, in Dresselhaus's pattern. Their component along any one axis makes up at most 70% of their squared length, with each direction of k weighted by its splitting squared. Rashba's pattern makes up 4% of the spins' squared length, with the same weights.", "Spins at the conduction edge: the band's two branches lie within 1 meV of each other. Near the zone-boundary point k = (0, 0, 0.5) they have no splitting that is linear in k, or one with a coefficient under 0.05 eV Å. The fit gives about 0.032, which is too small to be resolved here.", "The remaining notes are on the crystal's structure and ground state.", "The crystal's relaxation moved far from the starting structure."]}, "run_times": {"this_property": ["r²SCAN+SOC single point with band energies (25 atoms, 16 k-points, with a search for the band edges over many further k-points): 2.9 min on 16 vCPUs (AMD EPYC)."]}}